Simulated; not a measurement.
{"formula": "Zr3Ni8Al", "space_group": "R3m", "property": "Bader charges", "method": {"name": "r²SCAN, with Bader's analysis of the density", "program": "our DFT code", "known_error": "In our tests on over 100 crystals, our DFT code's and VASP's mean charges of an element differed by 0.01 e in the median, and by about 0.3 e at most, in perchlorates, where our DFT code's match a calculation with all the electrons."}, "notes": ["Sites are numbered by element in the order of the structure's list, and are given only where an element's atoms differ by 0.05 e or more.", "A Bader charge is not an oxidation state: in a salt it's usually smaller, and in an alloy it also counts how the atoms share the space.", "Our own script averages the atoms' charges, and gives any maximum of the density on a bond between two like atoms of a non-metal or metalloid to those atoms.", "Electrons between the atoms, as in an electride, count as an atom's unless the density has a maximum there."], "caution": "The crystal's structure or ground state is in some doubt; see the notes after the results.", "structure": {"cell": {"a": 4.828, "c": 23.688}, "sites": [["Zr", "3a", 0, 0, 0], ["Zr", "3a", 0, 0, 0.127], ["Zr", "3a", 0, 0, 0.5138], ["Ni", "3a", 0, 0, 0.3173], ["Ni", "3a", 0, 0, 0.8179], ["Ni", "9b", 0.1664, 0.8336, 0.4012], ["Ni", "9b", 0.1683, 0.8317, 0.9016], ["Al", "3a", 0, 0, 0.6377]], "relaxed_in": "r²SCAN", "starting_structure": "a calculated one from the Alexandria database"}, "values": {"mean_charges_e": {"Zr": 1.5, "Ni": -0.67, "Al": 0.84}, "charges_of_unlike_sites_e": {"Ni1": -0.64, "Ni2": -0.67, "Ni3": -0.71, "Ni4": -0.64}, "mean_basin_volumes_Å3": {"Zr": 13.5, "Ni": 13.4, "Al": 11.5}}, "ground_state": {"method": "r²SCAN", "program": "our DFT code", "energy_above_hull_meV_per_atom": 57, "magnetic_order": "ferromagnetic", "kind_of_order_is_decided_in_this_method": false}, "notes_on_the_results": {"notes": ["The remaining notes are on the crystal's structure and ground state.", "Learned potentials relaxed some other structures of this formula and put them higher, and DFT didn't calculate them, so one may still be lower.", "The magnetic order is undecided, since the lowest states are too close to rank with confidence. DFT often gives a metal weak moments that the real one lacks, so this one's may not be real."]}, "run_times": {"this_property": ["Our DFT code, r²SCAN single point with Bader charges (12 atoms, 500 k-points, spin-polarised): 78 s on 16 vCPUs (Intel Xeon)."]}}